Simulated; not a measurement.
{"formula": "IrP3", "space_group": "Im-3", "property": "quasiparticle band gap", "method": {"name": "G₀W₀ from r²SCAN, without phonons or spin–orbit coupling, but for the values that name the coupling", "program": "dft", "known_error": "In our tests on nine compounds of Fe, Co, Ni, Ru or Pt without moments, whose gaps are under 3 eV, G₀W₀ from r²SCAN missed the measured gap by 0.25 eV on average, and was usually too wide."}, "notes": ["For the gap with spin–orbit coupling, each band edge is moved as the coupling moves it in r²SCAN.", "The DFT code gives the quasiparticle levels, and our own scripts extrapolate them in plane waves and k-points and interpolate them onto a denser mesh of k-points.", "Coordinates of k are in the reciprocal axes of the conventional cell."], "structure": {"cell": {"a": 8.043}, "sites": [["Ir", "8c", 0.25, 0.25, 0.25], ["P", "24g", 0, 0.1392, 0.3542]], "relaxed_in": "r²SCAN", "starting_structure": "a calculated one from the Materials Project"}, "values": {"band_gap_eV": 0.72, "gap_type": "indirect", "valence_top_at": "Γ", "conduction_bottom_at": "near k = (0.33, 0, 0)", "least_direct_gap_eV": 1.05, "least_direct_gap_at": "near k = (0.06, 0, 0)", "numerical_error_eV": 0.07, "quasiparticle_weight_at_valence_top": 0.8, "quasiparticle_weight_at_conduction_bottom": 0.79, "gap_between_the_same_states_in_r²SCAN_eV": 0.31, "gap_between_the_same_states_with_bare_exchange_eV": 5.2, "band_gap_with_spin_orbit_eV": 0.78, "least_direct_gap_with_spin_orbit_eV": 1.1}, "ground_state": {"method": "r²SCAN", "program": "dft", "energy_above_hull_meV_per_atom": 0, "band_gap_eV": 0.31, "band_gap_with_spin_orbit_eV": 0.37, "magnetic_order": "none"}, "notes_on_the_results": {"notes": ["At their nearest, the two edges' k-points lie 0.26 Å⁻¹ apart.", "On 64 k-points, with the screening and the empty bands cut off at 100 eV, G₀W₀'s gap is an unconverged 0.75 eV. Extrapolating the mesh, from 32 and 64 points, changes that by 0.00 eV. Extrapolating the basis, by runs with harder PAW files and cutoffs of up to 260 eV on a coarser mesh, and by a remainder that is fitted to higher cutoffs in small cells, changes it by −0.02 eV. An edge lies between the mesh's points, where the correction is interpolated. The numerical error is about ±0.07 eV, mostly from the basis."]}, "run_times": {"this_property": ["G₀W₀@r²SCAN quasiparticle energies with their ground state, 4 runs (16 atoms): from 7 s (2 k-points, 655 bands, 100 eV screening cutoff) to 27 s (32 k-points, 655 bands, 100 eV screening cutoff) on 4 vCPUs (AMD EPYC), summing to 68 s.", "G₀W₀@r²SCAN quasiparticle energies with their ground state, 2 runs (16 atoms): 13 s (4×4×4 k-mesh, 655 bands, 100 eV screening cutoff) and 26 s (2 k-points, 2,569 bands, 260 eV screening cutoff) on 16 vCPUs (AMD EPYC).", "r²SCAN+SOC single point with band energies (16 atoms, 4×4×4 k-mesh, with a search for the band edges over many further k-points): 25 s on 16 vCPUs (AMD EPYC).", "r²SCAN single point with band energies (16 atoms, 5×5×5 k-mesh, bands at 2 k-points): 8 s on 4 vCPUs (AMD EPYC).", "Together these used 22 vCPU-minutes."]}}